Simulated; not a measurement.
{"formula": "Ta3Zn3N", "space_group": "Fd-3m", "property": "electric field gradients and quadrupole couplings", "method": {"name": "r²SCAN", "program": "dft", "known_error": "In our tests on 74 crystals, 83 quadrupole couplings of various elements lay typically 10% from the measured ones, and within 25% four times in five, though small ones can be far off."}, "notes": ["The gradients are for atoms at rest. Vzz is the tensor's principal value of largest size. A coupling is the size of eQVzz/h, for the isotope's tabulated quadrupole moment Q (Stone, IAEA, INDC(NDS)-0833, 2021). A site's number counts its element's sites in the structure's order.", "Spin–orbit coupling is left out, which can move the gradients at and beside Ta. In our tests it moved some heavy elements' by next to nothing, and Bi's in Bi₂Se₃ by over half."], "caution": "Some of these results are doubtful; see the notes after them.", "values": {"sites": {"Ta": {"Vzz_1e21_V_per_m2": -14.5, "asymmetry": 0.11, "isotope": "181Ta", "quadrupole_coupling_size_MHz": 1114, "highest_NQR_line_MHz": 238}, "Zn1": {"Vzz_1e21_V_per_m2": 0.72, "asymmetry": 0.0, "isotope": "67Zn", "quadrupole_coupling_size_MHz": 2.14, "highest_NQR_line_MHz": 0.641}, "Zn2": {"Vzz_1e21_V_per_m2": -0.36, "asymmetry": 0.0, "isotope": "67Zn", "quadrupole_coupling_size_MHz": 1.07, "highest_NQR_line_MHz": 0.321}, "N": {"Vzz_1e21_V_per_m2": -0.14, "asymmetry": 0.0, "Vzz_axis": "along ⟨111⟩", "isotope": "14N", "quadrupole_coupling_size_MHz": 0.068, "highest_NQR_line_MHz": 0.051}}}, "structure": {"origin_choice": 2, "cell": {"a": 11.567}, "sites": [["Ta", "48f", 0.4428, 0.125, 0.125], ["Zn", "16c", 0, 0, 0], ["Zn", "32e", 0.2072, 0.2072, 0.2072], ["N", "16d", 0.5, 0.5, 0.5]], "relaxed_in": "r²SCAN", "starting_structure": "a calculated one from the Alexandria database"}, "ground_state": {"method": "r²SCAN", "program": "dft", "energy_above_hull_meV_per_atom": 0, "magnetic_order": "none"}, "notes_on_the_results": {"notes": ["At N, a coarser mesh of k-points changes the gradient by 7%.", "Among the atoms of N, Vzz lies along 4 different directions.", "By Löwdin's projections, N's p orbital along the axis of Vzz holds 1.40 electrons, and the two across it 1.39 each on average. These counts move charge from anions to cations, so they compare only between sites with like neighbours, and to about 0.03 electron. In our tests an imbalance of under 0.2 electron followed the gradient poorly.", "At Ta, Zn1 and Zn2, a coarser mesh of k-points may change the gradient by up to a quarter, or by 0.04 × 10²¹ V/m² where it is small."]}, "run_times": {"this_property": ["r²SCAN single point with electric field gradients (28 atoms, 7×7×7 k-mesh): 13 s on 16 vCPUs (AMD EPYC).", "r²SCAN single point with electric field gradients (28 atoms, 5×5×5 k-mesh): 27 s on 4 vCPUs (AMD EPYC).", "r²SCAN single point (28 atoms, 6×6×6 k-mesh): 55 s on 4 vCPUs (AMD EPYC).", "Together these used 8.9 vCPU-minutes."]}}